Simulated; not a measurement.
{"formula": "NaEr(PO4)F", "space_group": "C2/m", "property": "relaxed structure and formation energy", "method": {"name": "r²SCAN", "program": "our DFT code", "known_error": "On compounds of trivalent lanthanides with 4f in the core in our tests, it missed measured volumes by 1.5% and five formation enthalpies by 0.1 eV per atom on average. Its competing phases and elements may have used any of our builds. Put on one zero, their energies agreed within 0.13 meV per atom in nine of ten, but about one magnetic run in fifty ended in another state."}, "notes": ["A learned potential took the relaxation's first steps, and DFT finished it. No distortion of lower symmetry was looked for, except any that an order of spins or orbitals brings, so the crystal may be unstable against one.", "The hull is built from a list of measured and predicted phases of these elements, in the same method. Most of those were relaxed by a learned potential and then loosely by DFT, which in a few left the potential's cell as it was.", "A label such as O1 counts that element's sites, in the structure's order.", "Our list of phases has no other structure of this formula, so none was compared.", "Er is calculated as trivalent, with its 4f electrons held in the core, so their moment and levels are left out. Its PAW file is pslibrary's, regenerated with an added f projector that was set by agreement with VASP.", "Holding 4f in the core leaves false steps in formation energy from one lanthanide to the next. In our tests against measurement, and relative to La₂O₃, the sesquioxides in plain r²SCAN are bound too weakly by 0.4 eV for each Pr, 0.25 for Nd and 0.1 for Sm, and too strongly by up to 0.1 for Tb to Er and 0.2 for Tm. Gd's and Lu's, with 4f in the valence, are 0.15 and 0.2 too weak on that scale. The steps are smaller in alloys. The energy above the hull mostly cancels these steps. A frozen 4f shell overstates the lanthanides' contraction. In our r²SCAN tests against measured cells, insulators' volumes were typically 2% too large with Pr or Nd and 1 to 2% too small with Dy to Tm, against 0.5% too large with Y, La or Lu.", "The gap in r²SCAN is usually too narrow, but the 4f levels that are left out, above all Pr's and Tb's, can really lie inside a wide gap, and make the real one narrower still."], "structure": {"cell": {"a": 8.849, "b": 6.876, "c": 6.423, "beta": 106.17}, "sites": [["Na", "4g", 0, 0.2058, 0], ["Er", "4i", 0.2165, 0, 0.6158], ["P", "4i", 0.3462, 0, 0.2236], ["O", "4i", 0.2418, 0, 0.9894], ["O", "4i", 0.4802, 0, 0.7715], ["O", "8j", 0.1949, 0.3232, 0.654], ["F", "4i", 0.0186, 0, 0.3118]], "relaxed_in": "r²SCAN", "before_relaxation": {"source": "a measured one from the Crystallography Open Database", "space_group": "C2/m", "cell": {"a": 8.921, "b": 6.919, "c": 6.452, "beta": 106.17}, "sites": [["Na", "4g", 0, 0.2071, 0], ["Er", "4i", 0.2174, 0, 0.6174], ["P", "4i", 0.3471, 0, 0.2242], ["O", "4i", 0.2396, 0, 0.9935], ["O", "4i", 0.4842, 0, 0.7688], ["O", "8j", 0.1971, 0.3296, 0.6536], ["F", "4i", 0.0168, 0, 0.3067]]}}, "values": {"formation_energy_eV_per_atom": -3.239, "energy_above_hull_meV_per_atom": 2, "band_gap_eV": 6.46, "gap_is_direct": false, "least_direct_gap_eV": 6.54, "density_g_per_cm3": 5.38, "volume_Å3_per_atom": 11.73, "magnetic_order_without_4f_moments": "none", "dimensions_of_bonding": 3, "is_polar": false, "nearest_neighbours_Å": {"P–O": 1.53, "Er–F": 2.23, "Na–F": 2.42}, "neighbours": {"Na": "2 F at 2.42 Å, 8 O (4 at 2.48 to 2.58 and 4 at 2.99 to 3.04 Å) and 1 Na at 2.83 Å [2 more O at 3.27 Å]", "Er": "2 F at 2.23 and 2.25 Å and 6 O at 2.25 to 2.42 Å", "P": "4 O (2 at 1.53 and 2 at 1.55 Å)", "O1": "1 P at 1.53 Å, 1 Er at 2.35 Å and 4 Na (2 at 2.58 and 2 at 3.04 Å)", "O2": "1 P at 1.53 Å, 1 Er at 2.27 Å and 2 Na at 2.48 Å", "O3": "1 P at 1.55 Å, 2 Er at 2.25 and 2.42 Å and 1 Na at 2.99 Å", "F": "2 Er at 2.23 and 2.25 Å and 2 Na at 2.42 Å"}, "shortest_distances_of_other_pairs_Å": {"Na–P": 3.02, "Na–Er": 3.61, "Er–Er": 3.7}, "lowest_mixture_of_other_formulas": [{"formula": "ErPO4", "space_group": "I4_1/amd", "share_of_atoms": 0.75, "formation_energy_eV_per_atom": -3.337, "structure_is_from": "the Materials Project"}, {"formula": "NaF", "space_group": "Fm-3m", "share_of_atoms": 0.25, "formation_energy_eV_per_atom": -2.951, "structure_is_from": "the Materials Project"}], "energy_above_that_mixture_meV_per_atom": 2}, "measured": ["Measured at an unlisted temperature: a = 8.921 Å, b = 6.919 Å, c = 6.452 Å and β = 106.17° (Zhurnal Neorganicheskoi Khimii 46, 1629, 2001; COD 1532150). The relaxed volume is 1.9% smaller. In the measured cell, the relaxed fractional coordinates put every atom within 0.05 Å of its measured place.", "Measured: volume 11.95 Å³/atom (diffraction)."], "notes_on_the_results": {"notes": ["Through its 8 O and 2 F, Na shares faces with 2 Na and 2 Er, edges with 2 Na, 4 Er and 4 P, and corners with 4 Na. Through its 6 O and 2 F, Er shares faces with 2 Na, edges with 4 Na, 3 Er and 1 P, and corners with 4 P. Through its 4 O, P shares edges with 4 Na and 1 Er, and corners with 4 Er.", "The formation energy is relative to bcc Na, hcp Er (taken without spin, though weak 5d moments would lower that metal by about 20 meV per atom in r²SCAN with 4f frozen), black P (measured enthalpies usually start from red P or else from white P, which lies higher), O₂ molecules and F₂ molecules.", "The relaxed crystal is itself among the listed phases, one from the Materials Project, and the Materials Project or the COD lists a sample in its space group.", "No moments survive from a start with parallel spins.", "The band gap is indirect, from a point near k = (0.48, 0, 0.29) to Γ. The least direct gap lies at Γ. Here k is in the reciprocal axes of the conventional cell."]}, "run_times": {"relaxation_and_ground_state": ["Our DFT code, r²SCAN single point (16 atoms, 48 k-points, spin-polarised): 17 s on 4 vCPUs (AMD EPYC).", "Our DFT code, r²SCAN single point (16 atoms, 243 k-points): 9 s on 16 vCPUs (AMD EPYC).", "Our DFT code, r²SCAN relaxation (16 atoms, 48 k-points, 6 steps): 9 s on 16 vCPUs (AMD EPYC).", "Our DFT code, r²SCAN single point with band energies (16 atoms, 48 k-points, bands at 105 k-points): 11 s on 16 vCPUs (AMD EPYC).", "Our DFT code, r²SCAN single point with band energies (16 atoms, 48 k-points, bands at 16 k-points): 14 s on 4 vCPUs (AMD EPYC).", "Together these used 9.8 vCPU-minutes."]}}